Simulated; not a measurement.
{"formula": "Rb3U2NpS6", "space_group": "C2/m", "property": "magnetic ground state among collinear orders", "method": {"name": "r²SCAN+rVV10", "program": "dft", "known_error": "On compounds of Ce, Yb and the actinides in our tests, it told rightly whether a magnet has a net moment or is an antiferromagnet in 29 of 41, and gave moments to 30 of 43 that have no magnetic order."}, "notes": ["The moments are spins alone, and a site's is that within a sphere whose radius is about 0.4 of its atom's shortest bond.", "A label such as S1 counts that element's sites, in the structure's order.", "The values with spin–orbit coupling rest on a further run, with no atom moved and the spins started along c. All the others leave it out. A small change in an actinide's spin doesn't show that the coupling matters little.", "The polarisation is averaged over about 0.1 eV.", "A partly filled 5f shell has several states in r²SCAN, and a calculation can end in one that is up to 0.1 eV per atom above the lowest, with another gap and another ranking of the magnetic orders.", "The moments on uranium and neptunium are the spins alone, without the orbital moment, which opposes the spin and is usually as large or larger. The real moments on uranium and neptunium, and their order, may be quite different, or they may vanish.", "r²SCAN+rVV10 can give a metal moments that are too large, or that the real one lacks, and can choose the wrong order."], "caution": "Some of these results are doubtful; see the notes after them.", "values": {"magnetic_order": "ferromagnetic", "kind_of_order_is_decided_in_this_method": false, "net_moment_μB_per_formula_unit": 10.0, "magnetisation_T": 0.34, "site_moments_μB": {"U": 2.56, "Np": 3.66, "S1": -0.03, "S2": -0.03}, "spin_polarisation_at_fermi_level_percent": 100, "whole_band_gap_of_the_insulating_spin_eV": 3.28, "with_spin_orbit": {"sizes_of_spin_moments_μB": {"U": 2.4, "Np": 3.55}, "net_spin_moment_μB_per_formula_unit": 9.65}, "without_it_on_the_same_k_points": {"sizes_of_spin_moments_μB": {"U": 2.57, "Np": 3.66}, "net_spin_moment_μB_per_formula_unit": 10.0}, "list_of_orders": [{"order": "parallel spins", "energy_meV_per_magnetic_atom": 0}, {"order": "spins opposed in none of the U–U pairs at 4.14 Å, none of the Np–U pairs at 4.14 Å and all of the U–U pairs at 8.02 Å", "energy_meV_per_magnetic_atom": 1.0}, {"order": "spins opposed in 2/3 of the U–U pairs at 4.14 Å, 1/3 of the Np–U pairs at 4.14 Å and all of the U–U pairs at 8.02 Å", "energy_meV_per_magnetic_atom": 10.0}, {"order": "spins opposed in all of the U–U pairs at 4.14 Å, half of the Np–U pairs at 4.14 Å and none of the U–U pairs at 8.02 Å", "energy_meV_per_magnetic_atom": 35}, {"order": "Np opposed to U (spins opposed in none of the U–U pairs at 4.14 Å, all of the Np–U pairs at 4.14 Å and none of the U–U pairs at 8.02 Å)", "energy_meV_per_magnetic_atom": 132}]}, "structure": {"cell": {"a": 7.175, "b": 12.427, "c": 8.018, "beta": 107.35}, "sites": [["Rb", "2a", 0, 0, 0], ["Rb", "4g", 0, 0.3336, 0], ["U", "4h", 0, 0.1667, 0.5], ["Np", "2d", 0, 0.5, 0.5], ["S", "4i", 0.2327, 0, 0.6988], ["S", "8j", 0.2331, 0.3332, 0.6989]], "relaxed_in": "r²SCAN+rVV10", "starting_structure": "a calculated one from the Alexandria database"}, "ground_state": {"method": "r²SCAN+rVV10", "program": "dft", "energy_above_hull_meV_per_atom": null}, "notes_on_the_results": {"notes": ["By their coarse meshes of k-points, the list's energies can be several meV off.", "The magnetic order is undecided, since the lowest states are too close to rank with confidence. One of them has opposed spins and no net moment, and the values are for another.", "This is the lowest state found from 15 collinear starts. The list's distances and energies, per U or Np atom, are from rougher runs with fewer k-points, on the structure relaxed from parallel spins. With the full k-points, and relaxed only where that promised a gain, the best other state lies 1.4 meV per U or Np atom higher. The list leaves out further states, from +11.9 up.", "It is a half-metal, with its gap in the minority spin. r²SCAN puts the filled 5f levels of uranium and neptunium too high and the empty ones too low, which can close a gap, and then makes its magnetic order and spin polarisation unreliable.", "The ground state's bands, in r²SCAN+rVV10, touch or overlap only slightly, and that functional can close a real gap."]}}